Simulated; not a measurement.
{"material": "amorphous Hf₆₇Si₂₈Al₅ oxynitride with 50% N", "nominal_atomic_percent": {"Al": 1.94, "Hf": 25.97, "N": 30.62, "O": 30.62, "Si": 10.85}, "how_its_cells_were_made": "The learned potential PET-MAD-S 1.6 cooled 6 melts of about 98 atoms (starting temperature 4200 to 4500 K) at 93 to 99 K/ps, with its pressure corrected to DFT's, to 45% of their starting temperature, and then to 300 K in a few ps. VASP, in r²SCAN+rVV10 without spin, then relaxed each glass's atoms and volume at 0 K. Springs kept the hot anions from pairing. So fast a quench leaves more disorder than a real glass has, and the composition may really crystallise or unmix.", "cell": "Number 3 of 6. One cell's values scatter about the glass's.", "atoms_in_the_cell": {"Al": 2, "Hf": 25, "N": 30, "O": 30, "Si": 11}, "structure": {"method": "A learned potential's quench, last relaxed in r²SCAN+rVV10 by our DFT code.", "cubic_cell_side_angstrom": 10.701, "positions_angstrom": {"Al": [[8.64, 4.17, 4.96], [9.32, 0.64, 9.71]], "Hf": [[3.93, 8.49, 4.16], [3.24, 9.12, 8.52], [6.28, 2.3, 0.99], [0.81, 3.15, 4.67], [5.57, 4.3, 9.2], [6.19, 5.79, 5.22], [1.1, 8.14, 2.57], [8.23, 7.58, 2.17], [3.17, 6.82, 0.34], [3.78, 9.68, 1.41], [3.79, 3.36, 6.2], [5.95, 1.01, 7.09], [2.7, 5.55, 3.44], [0.71, 3.2, 9.09], [8.28, 5.47, 10.57], [8.38, 6.69, 7.59], [1.96, 0.87, 3.22], [0.18, 8.76, 10.2], [2.06, 0.67, 6.68], [10.62, 4.4, 1.8], [9.25, 0.91, 2.03], [3.54, 1.9, 9.07], [6.05, 7.58, 9.53], [5.95, 5.22, 2.16], [3.28, 3.09, 1.29]], "N": [[7.11, 5.68, 8.87], [10.46, 4.67, 10.35], [1.49, 7.07, 9.93], [2.01, 2.67, 10.41], [8.23, 7.86, 5.64], [0.2, 8.69, 6.2], [4.15, 5.8, 9.36], [6.88, 6.77, 0.8], [1.28, 9.78, 8.43], [4.75, 2.76, 10.49], [1.94, 4.61, 5.49], [4.95, 2.8, 7.83], [2.36, 9.69, 3.34], [9.67, 7.07, 9.19], [7.15, 1.35, 3.02], [2.26, 6.87, 7.13], [5.13, 3.05, 2.5], [2.16, 2.56, 7.61], [2.45, 1.76, 4.99], [10.59, 0.65, 6.59], [4.67, 5.23, 6.66], [7.04, 4.05, 4.03], [5.7, 0.05, 1.0], [6.92, 4.1, 0.43], [3.7, 7.67, 2.31], [3.82, 0.24, 7.88], [1.75, 3.59, 2.81], [2.06, 7.29, 4.47], [7.01, 8.14, 7.81], [4.21, 8.6, 10.33]], "O": [[3.15, 1.02, 1.63], [9.43, 9.92, 8.63], [4.62, 5.38, 3.94], [1.81, 9.09, 0.8], [7.89, 5.17, 6.21], [0.7, 5.04, 8.04], [10.06, 7.78, 3.7], [6.94, 6.6, 3.4], [10.67, 1.08, 3.38], [9.76, 3.11, 6.03], [9.19, 5.82, 1.76], [7.3, 9.02, 10.31], [4.55, 7.8, 7.8], [5.56, 7.8, 5.34], [10.07, 8.32, 1.29], [5.35, 2.21, 5.22], [9.53, 2.73, 1.51], [10.28, 0.15, 0.37], [9.72, 2.04, 8.67], [10.0, 4.28, 3.83], [3.86, 5.14, 1.43], [2.88, 9.31, 6.06], [5.15, 9.91, 3.3], [6.25, 0.36, 8.94], [7.85, 1.61, 6.91], [7.9, 0.94, 0.04], [10.38, 6.23, 6.0], [6.36, 10.14, 5.95], [1.38, 6.18, 1.95], [7.85, 9.66, 2.45]], "Si": [[6.46, 10.54, 2.56], [1.81, 8.08, 5.97], [10.59, 9.86, 7.44], [0.28, 6.03, 9.44], [6.7, 10.48, 10.36], [3.87, 6.32, 7.69], [6.17, 2.61, 3.81], [1.16, 5.66, 6.56], [9.82, 7.71, 5.29], [9.43, 1.8, 6.97], [6.8, 8.61, 6.2]]}}, "density": {"method": "The volume that VASP's r²SCAN+rVV10 gave after the learned potential's quench.", "known_error": "It was 4% from the measured density (root mean square) in 45 oxide glasses and dense films.", "g_per_cm3": 7.76}, "thermal_conductivity": {"method": "Calculated by the harmonic theory of Allen and Feldman, in r²SCAN+rVV10 without spin, by our plane-wave PAW DFT code. That relaxed the cell's atoms again at its volume, to 0.003 eV/Å, and found its force constants by perturbation theory, at 500 eV and Γ. They were interpolated to 4×4×4 wavevectors, with the long-ranged forces of the Born charges. A mode's diffusivity sums its couplings to the others by the heat flux, and we gave that sum's delta function a Gaussian's standard deviation of 1.3 meV, which is four spacings of the lower half of the modes. The modes have Bose–Einstein statistics, and the structure is frozen at every temperature. Anharmonicity, the long free paths of sound waves, any electrons' heat and a film's interfaces are left out.", "known_error": "It usually reads low, and it failed its check on films. For about 55 bulk oxide glasses at room temperature, it gave a median 0.8 of the measured value, and 0.65 to 1.1 for eight in ten. About a quarter of those were measured as diffusivities, which we multiplied by our own heat capacities. For 19 oxide and nitride films the median was 0.8 too, but that range was 0.5 to 1.6, and it predicted the changes between one laboratory's films no better than assuming none. In–Zn and In–Ga–Zn oxides read 0.45 to 0.75, and no oxide of Hf or Zr could be checked. Other temperatures are nearly unchecked, and the cold values can be much lower still, as Si₃N₄'s was at 100 K.", "at_300_k_w_per_m_k": 0.723, "along_x_y_and_z_at_300_k_w_per_m_k": [0.724, 0.707, 0.737], "by_temperature_w_per_m_k": {"100 K": 0.34, "150 K": 0.475, "200 K": 0.581, "250 K": 0.662, "300 K": 0.723, "400 K": 0.802, "500 K": 0.848, "600 K": 0.876}}, "dielectric_response": {"method": "Perturbation theory in r²SCAN+rVV10 by our DFT code, on a shifted 2×2×2 mesh, with the ions' part from the harmonic modes at Γ. One soft mode can dominate that part in a cell.", "known_error": "These weren't themselves checked against measurements. In 356 oxide cells both constants were a median 2% above those of a method in VASP, whose static constant erred by about 25% against measured oxides. That one was 1.6 to 1.8 times too high for five of nine films with much La or Zr, and only 0.4 to 0.6 of the four highest measured constants, those of Nb₂O₅, SrTa₂O₆, LaLuO₃ and a bismuth borate.", "electronic_dielectric_constant": 5.01, "static_dielectric_constant": 17.6, "mean_born_charges_e": {"Al": 3.07, "Hf": 4.64, "N": -2.91, "O": -2.43, "Si": 3.45}}, "run_times": ["r²SCAN+rVV10 relaxation, perturbation theory with a field and Allen–Feldman sums in our DFT code (98 atoms): 705 s on 16 vCPUs (AMD EPYC)."]}